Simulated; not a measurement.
{"formula": "MgB4", "space_group": "Pnma", "property": "dielectric response", "method": {"name": "r²SCAN perturbation theory, at 0 K", "program": "dft", "known_error": "In our tests against measurements, in r²SCAN, electronic permittivities of main-group and closed-shell compounds were typically 4% too high (65 crystals), and static ones from 20 to 40 were 16% off (20, mostly measured at room temperature)."}, "notes": ["In our tests on crystals that have gaps under 1.5 eV and no Pb or Bi, the electronic permittivity was up to 40% off.", "The indices and the reflectance, at normal incidence, hold well below the gap and above the vibrations, and the polarisability is by Clausius and Mossotti's relation. A single permittivity is a mean over directions, and the single index and the reflectance follow from the mean electronic permittivity. The principal indices are listed lowest first, and the birefringence is their spread.", "Tensors have x along a and y in the plane of a and b, and a Born tensor is that of the atom at its site's listed position, with a row for each direction of the field. An element's sites are numbered in the structure's order.", "The listed frequencies are harmonic, at Γ and transverse, with each degenerate set given once. Stability away from Γ wasn't calculated."], "caution": "The crystal's structure or ground state is in some doubt; see the notes after the results.", "values": {"static_permittivity": 22.0, "electronic_permittivity": 10.5, "ionic_permittivity": 11.5, "refractive_index": 3.25, "principal_refractive_indices": [2.977, 3.191, 3.545], "birefringence": 0.568, "reflectance_below_the_gap": 0.28, "electronic_polarisability_Å3_per_formula_unit": 8.07, "static_permittivity_tensor": [[17.5, 0, 0], [0, 37.2, 0], [0, 0, 11.4]], "electronic_permittivity_tensor": [[10.2, 0, 0], [0, 12.6, 0], [0, 0, 8.86]], "born_charges_e": [{"site": "Mg", "mean": 2.39, "tensor": [[2.48, 0, -0.27], [0, 2.56, 0], [0.04, 0, 2.13]]}, {"site": "B1", "mean": -0.83, "tensor": [[-0.87, 0, 0.35], [0, -1.14, 0], [0.62, 0, -0.47]]}, {"site": "B2", "mean": -0.93, "tensor": [[-1.17, 0, 0.25], [0, -1.29, 0], [0.28, 0, -0.34]]}, {"site": "B3", "mean": -0.31, "tensor": [[-0.22, -0.61, -0.39], [-0.29, -0.06, 0.32], [-0.17, 0.16, -0.66]]}], "infrared_active_frequencies_cm-1": [137, 244, 251, 275, 349, 413, 473, 517, 524, 623, 645, 695, 702, 708, 742, 781, 898, 937, 946, 1105, 1130], "permittivity_that_each_adds": [8.12, 2.06, 0.0, 0.21, 0.71, 0.09, 0.0, 0.12, 0.0, 0.01, 0.01, 0.02, 0.01, 0.01, 0.0, 0.02, 0.07, 0.0, 0.0, 0.0, 0.03], "other_optical_frequencies_cm-1": [92, 179, 194, 209, 237, 255, 261, 333, 384, 455, 492, 499, 502, 552, 570, 573, 586, 610, 617, 630, 635, 673, 674, 678, 702, 782, 794, 823, 849, 900, 946, 953, 958, 984, 1113, 1127], "highest_polar_longitudinal_frequency_cm-1": 1135}, "structure": {"cell": {"a": 5.483, "b": 4.38, "c": 7.398}, "sites": [["Mg", "4c", 0.043, 0.25, 0.1386], ["B", "4c", 0.0521, 0.25, 0.6478], ["B", "4c", 0.2214, 0.25, 0.8477], ["B", "8d", 0.1328, 0.0581, 0.4372]], "relaxed_in": "r²SCAN", "starting_structure": "a measured one from the Crystallography Open Database"}, "ground_state": {"method": "r²SCAN", "program": "dft", "energy_above_hull_meV_per_atom": 0, "magnetic_order": "none"}, "notes_on_the_results": {"notes": ["Of the 11.5 that the ions add to the mean permittivity, 8.12 comes from the vibration at 137 cm⁻¹ (kinetic energy 63% Mg and 37% B) and 2.06 from that at 244 cm⁻¹ (64% Mg and 36% B). The polar vibrations' mean frequency, weighted by what each adds and taken over inverse squares, is 155 cm⁻¹.", "The lowest optical vibration's kinetic energy is 99% Mg, and the highest one's 100% B.", "The structure's symmetry forbids piezoelectricity.", "The remaining notes are on the crystal's structure and ground state.", "In r²SCAN, a gap as narrow as this crystal's is often half the real one, or less."]}, "run_times": {"this_property": ["r²SCAN DFPT Γ-point phonons, permittivity and Born charges with their ground state (20 atoms, 120 k-points, 1,568-point k-mesh for the field's response in a reduced basis): 3.5 min on 16 vCPUs (AMD EPYC)."]}}